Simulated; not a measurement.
{"formula": "CsBi2", "space_group": "Fd-3m", "property": "sound speeds, the Debye temperature, and rough estimates of the thermal conductivity", "method": {"name": "Christoffel's equation for sound, starting from the crystal as relaxed in PBE+D3", "program": "dft", "run_in": "PBE+D3", "by_quantity": ["Debye temperature, longitudinal speed of sound, transverse speed of sound: PBE+D3, from the elastic constants"], "in_general": "The elastic constants, from strained cells in the ground state's own method, give the speeds and the Debye temperature. Cahill's model gives the conductivity of a glass, and Slack's formula a rough one for the crystal, with no scattering calculated and the anharmonicity guessed from Poisson's ratio. In our test on 51 measured crystals, with r²SCAN's elastic constants, Slack's was typically off by a factor of 2.6, either way. The ground state's own program gives the stresses. Our own scripts fit the elastic constants to them, and apply the published formulas."}, "structure": {"origin_choice": 2, "cell": {"a": 9.678}, "sites": [["Cs", "8a", 0.125, 0.125, 0.125], ["Bi", "16d", 0.5, 0.5, 0.5]], "relaxed_in": "PBE+D3", "starting_structure": "a calculated one from the Materials Project"}, "values": {"longitudinal_sound_speed_of_a_polycrystal_in_km/s": 2.39, "shear_sound_speed_of_a_polycrystal_in_km/s": 1.21, "Debye_mean_of_the_sound_speeds_in_km/s": 1.36, "highest_sound_speed_in_any_direction_in_km/s": 2.46, "lowest_sound_speed_in_any_direction_in_km/s": 1.15, "acoustic_impedance_of_a_polycrystal_in_MRayl": 19.3, "Debye_temperature_from_the_elastic_constants_in_K": 121, "least_lattice_thermal_conductivity_at_300_K_by_Cahill's_model_in_W/(m_K)": 0.23, "lattice_thermal_conductivity_at_300_K_by_Slack's_formula_in_W/(m_K)": null}, "notes_on_the_results": {"notes": ["Sound, from the elastic constants by the DFT code's PBE+D3: in a polycrystal 2.39 km/s lengthwise and 1.21 in shear, from a bulk modulus of 30.1 GPa, a shear modulus of 11.9 GPa and a density of 8.07 g/cm³. Its acoustic impedance is 19.3 MRayl.", "The three waves' speeds in km/s are 2.46, 1.15 and 1.15 along a. Over all directions they range from 1.15 to 2.46.", "Debye temperature: 121 K, from a mean speed of 1.36 km/s, which is over the single crystal's directions and weights the slowest waves most.", "Cahill's model gives 0.23 W/(m K) at 300 K for the conductivity that its lattice would have as a glass, which is roughly the least that it could have.", "In PBE+D3 it is a metal, whose electrons carry and scatter heat, so Slack's estimate is left out."]}, "run_times": {"this_calculation": ["PBE+D3 relaxation in a fixed cell for the elastic constants, 2 runs (6 atoms, 10×10×10 k-mesh, 3 steps): 13 to 19 s each on 16 vCPUs (AMD EPYC)."]}}